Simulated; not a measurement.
{"formula": "CuAu", "space_group": "C2/m", "property": "optical response and colour of a metal", "method": {"name": "r²SCAN", "program": "dft", "known_error": "In our tests on 21 metals, its reflectance near 633 nm missed the measured one by 4 percentage points in the median, but by 19 to 28 in copper, TiN and AuAl₂, and in an earlier test by 38 in VN."}, "notes": ["The spectrum is that of independent particles, without local fields or spin–orbit coupling. The free electrons' damping isn't calculated, but taken as 0.1 eV. The transitions between bands are smeared by 0.1 eV, and their lifetimes, which would smooth peaks and dips, are left out.", "A reflectance is a flat surface's at normal incidence, and the colour is that of its mirror reflection in daylight. They and ε are means over polarisations. The film is free-standing and has that mean ε, and the sunlight is AM1.5G. The sphere is far smaller than the wavelength, and a value for a range is a mean over photon energy.", "r²SCAN puts the filled d bands of Cu and Au too high, so any transitions from them begin too low, in a true metal by some tenths of an eV.", "The lowest plasmon is taken as the first energy at which ε₁ rises through zero with an ε₂ under 2, or under 5 if that zero is sharp."], "caution": "The crystal's structure or ground state is in some doubt; see the notes after the results.", "values": {"unscreened_plasma_energy_of_free_electrons_eV": 7.84, "least_unscreened_plasma_energy_over_polarisations_eV": 7.12, "polarisation_of_plasmon_and_onset": "in the direction in which the crystal conducts best", "lowest_plasmon_eV": null, "interband_onset_eV": null, "reflectance_percent": {"450 nm": 54, "550 nm": 63, "633 nm": 69, "650 nm": 70}, "permittivity_at_633_nm": {"ε1": -9.9, "ε2": 9.1}, "interband_ε2": {"0.5 eV": 85, "0.75 eV": 42, "1 eV": 14, "1.25 eV": 6.3, "1.5 eV": 3.6, "2 eV": 8.5, "3 eV": 7.1, "5 eV": 4.8}, "plasmonic_quality_−ε1/ε2_at_633_nm": 1.1, "colour_CIELAB": {"L*": 84, "a*": 1, "b*": 9, "C*": 9}, "sunlight_absorbed_by_an_opaque_piece_percent": 23, "daylight_through_a_10_nm_film_percent": 39, "width_of_hyperbolic_range_eV": 0.0, "absorption_of_a_small_sphere_in_water_um2_per_um3": {"400 to 700 nm": 28, "700 to 1350 nm": 1.9}, "mean_interband_ε2_from_800_to_2500_nm": 26}, "structure": {"cell": {"a": 9.441, "b": 2.792, "c": 4.582, "beta": 105.77}, "sites": [["Cu", "4i", 0.1402, 0, 0.3518], ["Au", "4i", 0.3881, 0, 0.1682]], "relaxed_in": "r²SCAN", "starting_structure": "a calculated one from the Alexandria database"}, "ground_state": {"method": "r²SCAN", "program": "dft", "energy_above_hull_meV_per_atom": 16, "magnetic_order": "none"}, "notes_on_the_results": {"notes": ["The free electrons' plasma energy is 7.84 eV (8.4 at 34° from c, 8.0 at 49° from a and 7.1 along b). The plasmon is given for light polarised in the direction in which the crystal conducts best. That polarisation's ε₁ first rises through zero at 5.28 eV, but with an ε₂ of 4.6 that is too damped to count as a plasmon. With such a loss a zero counts only if its width is under a fifth of its energy, and this one's width is more than that energy. That polarisation has no plasmon up to 23 eV.", "Up to 8 eV, the mean ε₂ of the transitions between bands has a local peak of 8.6 at 2.1 eV. For light polarised in the direction in which the crystal conducts best, the ε₂ of the transitions between bands is already over 1 at 0.3 eV, the lowest energy that is looked at, so no onset is given.", "At 633 nm, depending on the polarisation, the reflectance runs from 66 to 73%, a contrast of 7 points.", "The absorption of a small sphere of it in water has no strong, clear peak between 0.5 and 5 eV, but rises to 83 μm² per μm³ by 5 eV. The sphere's plasmon needs ε₁ near −3.5 and a small ε₂.", "From 5.24 eV to 8 eV, the highest that is looked at, ε₁ is negative for one polarisation and positive for another. But to count as hyperbolic it has to be larger in size than ε₂ in both, and no such range is 0.05 eV wide. Within that stretch it comes nearest at 5.51 eV, where ε is −0.31 + 4.6i along b and 0.31 + 4.7i at 21° from c.", "The remaining notes are on the crystal's structure and ground state.", "The crystal lies 16 meV per atom above another structure of this formula, a measured one (COD 9004223) in space group P4/mmm."]}, "run_times": {"this_property": ["r²SCAN single point with independent-particle optics (4 atoms, 1,024 k-points, 59 bands, k·p interpolation between the k-points): 1.8 min on 4 vCPUs (Intel Xeon)."]}}